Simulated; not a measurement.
{"material": "amorphous SiO₂/largely crystalline HfO₂ with an oxide layer of Sn", "family": "dipole layers between amorphous silica and largely crystalline hafnia", "design": {"dopant": "Sn", "codopant": null, "share": 50}, "added_cations_1e14_per_cm2": {"Sn": 7.26}, "method": "Learned potentials made this structure. NEP89 quenched the two films, and PET-MAD relaxed them, and then, with every mass set to 25 u, melted the middle of the stack at 5000 K, held it at 3200 K for 4.5 ps, cooled it to 1400 K in 9 ps and then to 100 K, and relaxed it. r²SCAN at 500 eV (PAW, Γ point, dipole correction) then relaxed it for up to 12 steps, towards 0.12 eV/Å. Atoms tagged 0 stayed where the potentials put them, and those tagged 2 moved as one body. The undoped stacks' and crystalline oxides' values were calculated beforehand in the DFT code, with the same PAW files. A threshold shift is the vacuum step of a blank, which is the same stack with a layer of HfO₂, less this stack's.", "check_against_measurements": "This method missed its check: for six elements, differences between mean shifts were 0.32 V off, where 0.25 was allowed and predicting no change gives 0.44. That supports a large change's direction, and not its size. The other quantities are unchecked. No measured shift was compared for Sn.", "limits": "There is no silicon channel, gate metal or fixed charge, and the layer was put at the interface by hand. The potentials have no explicit long-range electrostatics. PET-MAD's energies favour large dipoles more than r²SCAN's do, so it probably exaggerates differences between layers. The slab's free faces can set its gap. The melt's height is fixed by an assumed volume for each oxide, which the added thickness mostly repeats.", "note": "This is one small glass. Its step scatters from glass to glass by 0.6 to 1.2 V, depending on the layer, so only the mean of many is a prediction. A state's shares are as the DFT code divides it among the atoms, and another division would give other shares.", "zero_of_the_shifts": "The blank only adds HfO₂ to HfO₂, which should shift nothing, yet its vacuum step lies 0.26 ± 0.05 V from that of the stack with no layer, for an unknown cause. So the zero of these shifts is unsure by about that much, and those from the blank were mostly more negative than the measured ones. This layer's mean shift is negative from the blank and positive from the stack with no layer, so the calculation doesn't show which way it moves a threshold.", "threshold_shift_of_all_cells_V": {"mean": -0.005, "standard_error": 0.066, "cells": 121, "mean_from_the_stack_with_no_layer": 0.246}, "r2SCAN": {"vacuum_step_hafnia_less_silica_eV": -1.339, "slab_gap_eV": 2.414, "highest_filled_state_shares": {"O": 0.96, "Si": 0.0, "Hf": 0.04, "Sn": 0.01}, "lowest_empty_state_shares": {"O": 0.55, "Si": 0.03, "Hf": 0.03, "Sn": 0.39}, "threshold_shift_V": 0.332, "largest_force_left_eV_per_angstrom": 0.067, "dopants": {"Sn": {"effective_coordination_number": 4.83, "oxygen_bond_angstrom": 2.019, "share_of_its_oxygens_on_Si": 0.29, "share_of_its_oxygens_on_Hf": 0.55}}, "Si_O_Si_bridges": 43, "oxygens_on_one_Si": 10, "O_O_bonds": 0}, "structure_from_the_learned_potentials": {"cell_angstrom": [10.5, 10.5, 29.0], "elements": "O Si O Si O O O O O O Si O Si O O O O Si O Si O O O Si O O Si O O O O Si Si Si O O Si O Si O O O O O O O Si Si Si O Si O Si Si O Si O O O O Si O Si Si O O O O O O Si O O Hf O O Hf Hf Hf Hf O Hf O O Hf O Hf Hf Hf Hf O Hf O O O Hf O O Hf Hf O O O O O O O O O O O Hf Hf O O O O O Hf O Hf Hf O Hf Hf O O O Hf O O O O O O O Hf O O O O O O O O Sn O O O Sn Sn O O O O O Sn O O Sn Sn O O O Sn O O Sn", "tags": "011100111010010010100100011001100000111000110001110100000111101111111011211212222112122221111221122112222122121211212221211211122221121111121211111111111111111111111111", "positions_angstrom": [[3.092, 1.121, 7.415], [10.113, 9.099, 10.858], [5.435, 6.114, 9.389], [4.42, 8.62, 12.522], [2.183, 6.984, 5.623], [3.866, 6.94, 7.664], [1.23, 2.143, 9.336], [9.783, 7.917, 9.839], [5.187, 2.949, 17.989], [9.058, 6.115, 8.333], [2.112, 10.138, 11.07], [5.565, 9.463, 7.256], [1.804, 0.98, 8.38], [0.421, 5.496, 10.112], [3.583, 2.873, 5.601], [0.832, 9.074, 6.262], [9.44, 2.477, 10.413], [8.568, 6.41, 6.822], [2.319, 10.336, 9.454], [7.041, 9.083, 7.818], [3.903, 4.361, 7.898], [9.292, 9.143, 12.249], [1.005, 6.893, 7.935], [4.42, 4.039, 6.383], [9.868, 6.897, 5.933], [3.772, 7.549, 13.538], [6.097, 2.81, 11.485], [9.535, 0.22, 5.254], [8.294, 2.97, 7.883], [1.235, 0.973, 11.573], [4.934, 7.974, 11.141], [8.001, 0.454, 5.787], [0.483, 0.132, 5.989], [3.167, 1.306, 5.81], [6.786, 10.088, 5.049], [8.024, 4.979, 6.2], [1.729, 5.254, 11.025], [7.225, 6.732, 11.205], [7.823, 5.251, 11.492], [7.524, 7.674, 7.064], [7.779, 2.079, 5.608], [0.487, 0.898, 7.435], [6.798, 8.593, 9.355], [9.093, 5.394, 12.434], [7.997, 10.326, 7.316], [5.934, 3.531, 6.59], [3.774, 6.914, 6.02], [8.207, 3.099, 9.53], [3.327, 3.229, 12.229], [1.178, 8.838, 11.244], [7.532, 3.424, 6.532], [3.132, 1.912, 13.259], [3.947, 5.738, 8.771], [5.308, 9.598, 5.659], [4.627, 8.132, 5.308], [0.841, 7.464, 6.411], [4.285, 0.281, 5.242], [6.843, 2.396, 10.092], [4.484, 2.836, 11.167], [9.97, 0.013, 10.047], [0.174, 1.468, 10.387], [4.343, 5.45, 5.556], [10.369, 6.61, 9.089], [6.111, 7.354, 10.22], [8.171, 4.616, 10.037], [1.542, 5.958, 12.488], [1.982, 3.679, 11.443], [2.955, 5.721, 10.049], [6.292, 1.709, 12.645], [1.712, 0.873, 5.177], [9.875, 9.066, 13.78], [5.672, 8.551, 16.561], [3.782, 3.179, 21.945], [4.072, 9.652, 16.603], [0.131, 6.628, 18.224], [8.982, 8.426, 23.899], [9.203, 0.019, 16.552], [10.279, 3.174, 23.527], [2.368, 8.427, 22.426], [5.031, 3.175, 23.529], [6.503, 10.175, 22.137], [6.666, 1.423, 18.6], [7.9, 6.814, 18.334], [9.031, 6.674, 21.941], [9.309, 10.05, 19.829], [8.982, 1.428, 23.899], [10.279, 6.674, 23.527], [10.28, 10.174, 23.528], [7.616, 1.425, 22.424], [4.085, 6.612, 19.822], [5.344, 10.367, 18.214], [3.949, 3.126, 19.838], [2.54, 8.523, 16.879], [9.031, 10.174, 21.942], [3.733, 8.428, 23.902], [9.301, 3.169, 19.864], [2.632, 6.51, 18.485], [3.733, 4.932, 23.903], [2.367, 4.928, 22.428], [6.475, 8.336, 18.377], [5.106, 8.47, 19.895], [0.923, 4.925, 23.949], [3.733, 1.428, 23.902], [8.983, 4.926, 23.9], [1.254, 6.677, 22.138], [7.916, 5.026, 20.277], [9.033, 3.175, 21.941], [6.176, 8.424, 23.947], [2.502, 3.281, 18.329], [6.504, 3.174, 22.138], [10.151, 7.562, 14.23], [5.03, 10.174, 23.528], [1.377, 1.604, 17.973], [10.458, 8.395, 20.082], [6.175, 1.425, 23.95], [1.444, 5.531, 15.152], [1.254, 3.175, 22.14], [1.254, 10.177, 22.139], [7.617, 4.925, 22.424], [7.948, 1.304, 20.248], [2.366, 1.426, 22.428], [9.237, 6.716, 19.818], [10.419, 1.461, 19.478], [7.616, 8.426, 22.424], [3.964, 10.316, 19.838], [2.617, 8.617, 20.118], [2.878, 0.277, 18.065], [3.782, 10.176, 21.944], [5.03, 6.674, 23.527], [6.503, 6.674, 22.137], [3.782, 6.678, 21.943], [5.402, 6.57, 18.286], [10.358, 3.535, 17.855], [0.925, 8.425, 23.951], [2.64, 4.851, 20.338], [2.65, 1.446, 20.311], [1.324, 4.983, 18.681], [5.175, 4.77, 19.948], [4.174, 5.05, 15.824], [0.925, 1.424, 23.951], [9.669, 4.003, 14.78], [6.175, 4.924, 23.949], [8.126, 1.68, 16.639], [5.31, 1.59, 15.522], [3.898, 4.408, 13.14], [1.378, 8.243, 18.474], [2.491, 2.257, 16.035], [7.949, 10.085, 18.188], [7.754, 3.209, 18.607], [4.296, 3.163, 16.199], [6.683, 5.034, 18.51], [7.912, 8.497, 20.274], [3.418, 9.871, 11.981], [5.257, 1.509, 20.097], [8.821, 9.686, 14.862], [0.063, 9.826, 17.999], [4.959, 0.794, 13.728], [0.702, 10.042, 13.869], [3.432, 10.323, 14.809], [8.802, 3.581, 16.45], [10.413, 5.649, 13.866], [7.212, 4.718, 16.592], [0.359, 1.136, 16.18], [10.443, 4.87, 20.12], [3.139, 5.841, 14.255], [6.664, 4.231, 12.037], [5.557, 9.483, 13.287], [1.784, 0.956, 14.651]]}, "structure_after_r2SCAN": {"cell_angstrom": [10.5, 10.5, 29.0], "elements": "O Si O Si O O O O O O Si O Si O O O O Si O Si O O O Si O O Si O O O O Si Si Si O O Si O Si O O O O O O O Si Si Si O Si O Si Si O Si O O O O Si O Si Si O O O O O O Si O O Hf O O Hf Hf Hf Hf O Hf O O Hf O Hf Hf Hf Hf O Hf O O O Hf O O Hf Hf O O O O O O O O O O O Hf Hf O O O O O Hf O Hf Hf O Hf Hf O O O Hf O O O O O O O Hf O O O O O O O O Sn O O O Sn Sn O O O O O Sn O O Sn Sn O O O Sn O O Sn", "tags": "011100111010010010100100011001100000111000110001110100000111101111111011211212222112122221111221122112222122121211212221211211122221121111121211111111111111111111111111", "positions_angstrom": [[3.092, 1.121, 7.415], [10.062, 9.175, 10.82], [5.435, 6.119, 9.391], [4.432, 8.728, 12.444], [2.183, 6.984, 5.623], [3.866, 6.94, 7.664], [1.243, 2.172, 9.317], [9.754, 7.985, 9.798], [5.135, 3.279, 17.807], [9.058, 6.115, 8.333], [2.065, 10.183, 11.061], [5.565, 9.463, 7.256], [1.804, 0.98, 8.38], [0.401, 5.585, 10.123], [3.583, 2.873, 5.601], [0.832, 9.074, 6.262], [9.434, 2.541, 10.404], [8.568, 6.41, 6.822], [2.295, 10.345, 9.452], [7.041, 9.083, 7.818], [3.903, 4.361, 7.898], [9.216, 9.295, 12.189], [1.005, 6.893, 7.935], [4.42, 4.039, 6.383], [9.868, 6.897, 5.933], [3.79, 7.687, 13.477], [6.087, 2.969, 11.465], [9.535, 0.22, 5.254], [8.294, 2.97, 7.883], [1.184, 1.023, 11.555], [4.907, 8.034, 11.078], [8.001, 0.454, 5.787], [0.483, 0.132, 5.989], [3.167, 1.306, 5.81], [6.786, 10.088, 5.049], [8.024, 4.979, 6.2], [1.71, 5.368, 11.015], [7.211, 6.809, 11.191], [7.853, 5.352, 11.465], [7.524, 7.674, 7.064], [7.779, 2.079, 5.608], [0.487, 0.898, 7.435], [6.804, 8.616, 9.35], [9.163, 5.557, 12.335], [7.997, 10.326, 7.316], [5.934, 3.531, 6.59], [3.774, 6.914, 6.02], [8.198, 3.157, 9.522], [3.307, 3.38, 12.188], [1.115, 8.899, 11.254], [7.532, 3.424, 6.532], [3.099, 2.003, 13.087], [3.947, 5.738, 8.771], [5.308, 9.598, 5.659], [4.627, 8.132, 5.308], [0.841, 7.464, 6.411], [4.285, 0.281, 5.242], [6.823, 2.493, 10.092], [4.489, 3.105, 11.12], [9.96, 0.075, 9.983], [0.153, 1.522, 10.349], [4.343, 5.45, 5.556], [10.35, 6.666, 9.076], [6.093, 7.389, 10.194], [8.164, 4.675, 10.022], [1.553, 6.102, 12.472], [1.94, 3.803, 11.44], [2.951, 5.78, 10.042], [6.217, 1.864, 12.626], [1.712, 0.873, 5.177], [9.756, 9.278, 13.738], [5.676, 9.088, 16.433], [3.803, 3.694, 21.787], [4.082, 10.189, 16.499], [0.121, 7.132, 18.066], [9.003, 8.941, 23.741], [9.124, 0.451, 16.381], [10.3, 3.689, 23.369], [2.389, 8.942, 22.268], [5.052, 3.69, 23.371], [6.524, 10.69, 21.979], [6.637, 1.896, 18.488], [7.904, 7.322, 18.172], [9.052, 7.189, 21.783], [9.315, 10.574, 19.682], [9.003, 1.943, 23.741], [10.3, 7.189, 23.369], [10.301, 10.689, 23.37], [7.637, 1.94, 22.266], [4.074, 7.087, 19.654], [5.355, 10.829, 18.143], [3.917, 3.595, 19.661], [2.53, 9.062, 16.788], [9.052, 10.689, 21.784], [3.754, 8.943, 23.744], [9.284, 3.673, 19.704], [2.617, 7.001, 18.324], [3.754, 5.446, 23.745], [2.388, 5.443, 22.27], [6.466, 8.849, 18.258], [5.08, 8.939, 19.756], [0.944, 5.44, 23.791], [3.754, 1.943, 23.744], [9.004, 5.442, 23.742], [1.275, 7.192, 21.98], [7.914, 5.529, 20.104], [9.054, 3.69, 21.783], [6.197, 8.939, 23.789], [2.452, 3.725, 18.128], [6.525, 3.689, 21.98], [9.962, 7.777, 14.238], [5.051, 10.689, 23.37], [1.311, 2.044, 17.759], [10.454, 8.908, 19.919], [6.196, 1.94, 23.792], [1.404, 5.878, 15.156], [1.275, 3.69, 21.982], [1.275, 10.692, 21.981], [7.638, 5.44, 22.266], [7.959, 1.825, 20.106], [2.387, 1.941, 22.27], [9.242, 7.218, 19.659], [10.411, 1.97, 19.329], [7.637, 8.94, 22.266], [3.95, 10.811, 19.711], [2.6, 9.125, 19.975], [2.884, 0.813, 17.941], [3.803, 10.691, 21.786], [5.051, 7.189, 23.369], [6.524, 7.19, 21.979], [3.804, 7.193, 21.785], [5.4, 7.083, 18.128], [10.312, 3.997, 17.682], [0.946, 8.94, 23.793], [2.638, 5.331, 20.151], [2.654, 1.952, 20.181], [1.32, 5.462, 18.48], [5.168, 5.232, 19.704], [4.159, 5.318, 15.783], [0.946, 1.939, 23.793], [9.655, 4.279, 14.677], [6.196, 5.439, 23.791], [8.04, 2.111, 16.46], [5.132, 1.705, 15.455], [3.812, 4.47, 13.247], [1.362, 8.741, 18.337], [2.433, 2.549, 15.81], [7.945, 10.581, 18.062], [7.726, 3.703, 18.434], [4.231, 3.412, 16.04], [6.695, 5.564, 18.327], [7.914, 9.005, 20.117], [3.402, 9.95, 11.917], [5.253, 2.011, 19.991], [8.708, 9.996, 14.764], [0.064, 10.371, 17.85], [4.876, 0.893, 13.612], [0.638, 10.165, 13.853], [3.325, 10.493, 14.641], [8.728, 3.994, 16.336], [10.396, 5.918, 13.823], [7.192, 5.199, 16.417], [0.274, 1.545, 15.948], [10.439, 5.365, 19.923], [3.102, 6.042, 14.224], [6.716, 4.339, 12.067], [5.566, 9.615, 13.179], [1.708, 1.167, 14.481]]}, "run_times": ["melt and quench of 2 cells with the learned potential PET-MAD, 64 runs (168 atoms): 2,210 to 6,397 s each on 4 vCPUs (AMD EPYC, Intel Xeon).", "r²SCAN relaxation, 126 runs (168 atoms): 108 to 1,826 s each on 16 vCPUs (AMD EPYC, Intel Xeon).", "HSE06 single point, 4 runs (168 atoms): 455 to 894 s each on 16 vCPUs (AMD EPYC, Intel Xeon)."]}